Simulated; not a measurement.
{"reaction": "[AlH2(OiPr)]2 → 2 AlH2(OiPr)", "what": "Splitting the dimer of dihydrido(isopropoxo)aluminium, in the gas", "ligands": {"OiPr": "isopropoxo"}, "about": "Each species is calculated as one uncharged molecule in vacuum, in its lowest form found, whatever its form in a real solid, liquid or vapour. Molecules are chosen to fill series, and some have never been made.", "series": ["Splitting the dimer of MH2(OiPr), in the gas", "Splitting the dimer of Al(OiPr)Z2, in the gas", "Splitting the dimer of AlH2Z, in the gas"], "method": {"program": "The DFT code, in Gaussian basis sets, with all electrons and scalar relativity (X2C).", "structures": "Shapes, conformers and spins were searched with the learned potential OrbMol-v2. The lowest few of each spin were then relaxed in PBE0-D3(BJ), which also gave the harmonic vibrations. That used x2c-TZVPPall on C and H, and the energies' basis on other atoms.", "energies": "Single points on those structures, each with a search for lower electronic states, in x2c-TZVPPall (quadruple zeta from K on) with added diffuse functions, and with no counterpoise correction. Open shells are unrestricted, and so is a singlet where that lowers it. Each species has the spin that is lowest in ωB97M-V, which is the main method. ωB97M(2) is a double hybrid.", "CCSD(T)": "On restricted Hartree–Fock orbitals, in x2c-TZVPPall, plus MP2's change on going to x2c-QZVPPall with added diffuse functions. Hf to Hg instead have cc-pwCVTZ-PP and cc-pwCVQZ-PP, with core potentials. The valence is correlated, with any shells just under it, and the rest is frozen. It isn't extrapolated to a complete basis.", "thermal_terms": "An ideal gas at 1 bar, of rigid rotors with PBE0-D3(BJ)'s unscaled harmonic vibrations. The entropy of modes under about 100 cm⁻¹ is damped by Grimme's formula. Only one conformer counts, so entropies and free energies of floppy molecules are rough. All the methods share these terms, and the spin–orbit shift.", "charges_and_bond_orders": "Intrinsic charges and spin populations come from the DFT code's own form of intrinsic atomic orbitals, and bond orders are Wiberg–Mayer indices in similar orbitals.", "spin_orbit_coupling": "Only degenerate radicals' first-order lowering is counted, from their PBE0 orbitals, or for a free atom from the DFT code's built-in PBE atom."}, "check_against_measurements": "This reaction counts as unchecked, as the check had too few cases like it. On 20 measured enthalpies of splitting dimers (halides of Li, Na, K, Al, Ga, In, Sn and Fe, and Al2Me6), ωB97M-V is off by a mean of 5 kJ/mol (3.1%), and passes the marks that were set beforehand.", "check_of_the_search": "Of 139 random reactions that were searched again, with 2.5 times the effort and other random starts, 0 of 263 species and 2 of 32 saddles came out over 4 kJ/mol lower. The largest fall in a barrier was 41 kJ/mol (13%). The reaction enthalpies moved by a mean of 0.1 kJ/mol (0.04%). That leaves out 1 whose repeat hadn't ended.", "products_less_reactants": {"enthalpy_at_298_K_kJ_per_mol": {"ωB97M-V": 253.8, "PBE0-D3(BJ)": 254.3, "r²SCAN-D4": 257.8, "ωB97M(2)": 248.7, "CCSD(T)": 255.0}, "agreement": "The 5 values agree on its sign. They span 9 kJ/mol, or 4% of ωB97M-V's.", "its_parts_kJ_per_mol": {"ωB97M-V electronic energy": 262.4, "spin–orbit shift": 0.0, "PBE0-D3(BJ) zero-point energy": -11.4, "heating to 298 K": 2.8}, "PBE0-D3(BJ)_entropy_at_298_K_J_per_mol_K": 213, "ωB97M-V_Gibbs_energy_at_1_bar_kJ_per_mol": {"298 K": 190, "500 K": 146, "700 K": 102}, "D3(BJ)_dispersion's_part_of_PBE0's_value_kJ_per_mol": 21.6}, "ceilings_on_the_rate": {"method": "A rough ceiling, as no path was searched: the equilibrium constant, times the rate at which the two products would rejoin if every collision of hard spheres 5 Å across did so, and at most kT/h. A barrier to rejoining, a change of spin or the need to line up makes the real rate lower, perhaps by powers of ten. It's the forward rate alone, in the high-pressure limit, so a small molecule at a reactor's pressure can be far slower, and a surface far faster. The rates aren't checked against measurements, and an error of 10 kJ/mol changes one 8-fold at 300 °C. The methods share their entropies, whose error can be tenfold too, and isn't in the spread.", "200 °C": {"log10_of_the_rate_per_s": {"ωB97M-V": -7.3, "PBE0-D3(BJ)": -7.4, "r²SCAN-D4": -7.8, "ωB97M(2)": -6.7, "CCSD(T)": -7.4}, "spread_across_methods_in_powers_of_ten": 1.0, "in_ωB97M-V": {"set_by": "the products' parting", "ΔH_kJ_per_mol": 252, "log10_of_the_prefactor_of_exp(−ΔH/RT)_per_s": 20.5}}, "300 °C": {"log10_of_the_rate_per_s": {"ωB97M-V": -2.4, "PBE0-D3(BJ)": -2.5, "r²SCAN-D4": -2.8, "ωB97M(2)": -2.0, "CCSD(T)": -2.5}, "spread_across_methods_in_powers_of_ten": 0.8, "in_ωB97M-V": {"set_by": "the products' parting", "ΔH_kJ_per_mol": 251, "log10_of_the_prefactor_of_exp(−ΔH/RT)_per_s": 20.4}}, "400 °C": {"log10_of_the_rate_per_s": {"ωB97M-V": 1.0, "PBE0-D3(BJ)": 0.9, "r²SCAN-D4": 0.7, "ωB97M(2)": 1.4, "CCSD(T)": 0.9}, "spread_across_methods_in_powers_of_ten": 0.7, "in_ωB97M-V": {"set_by": "the products' parting", "ΔH_kJ_per_mol": 249, "log10_of_the_prefactor_of_exp(−ΔH/RT)_per_s": 20.3}}}, "species": [{"species": "[AlH2(OiPr)]2", "name": "dihydrido(isopropoxo)aluminium dimer", "formula": "C6H18Al2O2", "spin": "singlet", "starts_relaxed": {"by the learned potential": 64, "by DFT, until clearly higher": 3}, "in_PBE0-D3(BJ)": {"bonds_to_the_centre": [{"ligand": "H", "count": 4, "distances_Å": {"Al–H": 1.589}, "bond_order": 0.88, "relaxed_force_constant_N_per_m": 204, "ligand's_intrinsic_charge_e": -0.26}, {"ligand": "OiPr", "count": 2, "binds": "bridging", "distances_Å": {"Al–O": [1.846, 1.846]}, "sum_of_those_bonds'_orders": 0.94, "ligand's_intrinsic_charge_e": -0.37}], "angles_degrees": {"H–Al–H": [121], "H–Al–O": [110, 114], "O–Al–O": [81]}, "distance_between_the_centres_Å": 2.8, "bond_order_between_the_centres": 0.04, "centre's_charge_e": {"intrinsic": 0.88, "Bader": 2.37}, "dipole_moment_D": 0.02, "highest_filled_level_eV": -7.42, "orbital_gap_eV": 7.14, "zero_point_energy_kJ_per_mol": 597.5, "entropy_at_298_K_J_per_mol_K": 489, "strongest_harmonic_infrared_bands_[cm⁻¹,km/mol]": [[691, 281], [727, 784], [764, 355], [999, 338], [1893, 763]], "atoms_Å": "Al 0.000 0.000 0.000; H 0.642 0.716 1.264; H -0.111 -1.583 -0.062; C 2.920 0.079 -1.414; C 1.969 1.165 -1.861; C 2.073 1.456 -3.341; O 0.627 0.765 -1.558; H 2.829 -0.107 -0.341; H 3.952 0.374 -1.610; H 2.716 -0.851 -1.949; H 2.173 2.082 -1.295; H 1.848 0.560 -3.923; H 3.080 1.791 -3.591; H 1.380 2.249 -3.635; Al -0.943 1.543 -2.138; H -1.586 0.829 -3.403; H -0.830 3.126 -2.077; C -3.857 1.482 -0.706; C -2.912 0.385 -0.271; C -3.010 0.086 1.208; O -1.570 0.778 -0.580; H -3.770 1.673 -1.778; H -4.890 1.195 -0.505; H -3.642 2.407 -0.167; H -3.126 -0.526 -0.841; H -2.775 0.976 1.794; H -4.019 -0.241 1.463; H -2.322 -0.714 1.494"}}, {"species": "AlH2(OiPr)", "name": "dihydrido(isopropoxo)aluminium", "formula": "C3H9AlO", "spin": "singlet", "starts_relaxed": {"by the learned potential": 32, "by DFT, until clearly higher": 3}, "in_PBE0-D3(BJ)": {"bonds_to_the_centre": [{"ligand": "H", "count": 2, "distances_Å": {"Al–H": 1.584}, "bond_order": 0.89, "relaxed_force_constant_N_per_m": 211, "ligand's_intrinsic_charge_e": -0.25}, {"ligand": "OiPr", "count": 1, "distances_Å": {"Al–O": 1.687}, "bond_order": 0.84, "relaxed_force_constant_N_per_m": 408, "ligand's_intrinsic_charge_e": -0.48}], "angles_degrees": {"H–Al–H": [125], "H–Al–O": [117, 119]}, "centre's_charge_e": {"intrinsic": 0.96, "Bader": 2.31}, "dipole_moment_D": 0.94, "highest_filled_level_eV": -8.03, "orbital_gap_eV": 6.99, "zero_point_energy_kJ_per_mol": 293.1, "entropy_at_298_K_J_per_mol_K": 351, "strongest_harmonic_infrared_bands_[cm⁻¹,km/mol]": [[610, 215], [776, 256], [1201, 141], [1919, 146], [1956, 185]], "atoms_Å": "Al 0.000 0.000 0.000; H 0.021 -0.621 1.457; H -1.295 0.211 -0.872; C 3.324 1.866 -0.152; C 2.793 0.449 -0.233; C 3.622 -0.413 -1.164; O 1.461 0.479 -0.693; H 2.720 2.467 0.530; H 4.356 1.875 0.204; H 3.292 2.333 -1.139; H 2.826 0.006 0.774; H 4.661 -0.458 -0.831; H 3.229 -1.431 -1.201; H 3.598 0.000 -2.175"}}], "notes_on_the_results": {"remarks": ["The dimer is bridged by 2 OiPr."]}, "run_times": ["search over shapes, conformers and spins, with the learned potential OrbMol-v2, 2 runs (14 to 28 atoms): 57 to 381 s each on 4 vCPUs (AMD EPYC).", "PBE0-D3(BJ) relaxations and vibrations, in the DFT code (28 atoms): 280 s on 16 vCPUs (AMD EPYC).", "single points in four functionals, with PBE0's charges and bond orders, in the DFT code (28 atoms): 96 s on 16 vCPUs (AMD EPYC).", "PBE0-D3(BJ) relaxations and vibrations, in the DFT code (14 atoms): 137 s on 4 vCPUs (AMD EPYC).", "single points in four functionals, with PBE0's charges and bond orders, in the DFT code (14 atoms): 70 s on 4 vCPUs (AMD EPYC).", "CCSD(T) in a triple-zeta basis, and MP2 in a quadruple-zeta one, in the DFT code (28 atoms): 29 s on one H200.", "CCSD(T) in a triple-zeta basis, and MP2 in a quadruple-zeta one, in the DFT code (14 atoms): 43 s on 16 vCPUs (AMD EPYC)."]}